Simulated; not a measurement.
{"formula": "Tl2BaWF8", "space_group": "P-1", "property": "magnetic ground state among collinear orders", "method": {"name": "r²SCAN+U (U = 3 eV on W)", "program": "dft", "known_error": "On oxides and halides with a U in our tests, it told rightly whether a magnet has a net moment or is an antiferromagnet in 158 of 184, missed measured ordered moments by 0.3 μB on average, and gave an order to 10 of 11 that really have none. Its competing phases and elements may have used any of our builds. Put on one zero, their energies agreed within 0.13 meV per atom in nine of ten, but about one magnetic run in fifty ended in another state."}, "notes": ["The moments are spins alone, and a site's is that within a sphere whose radius is about 0.4 of its atom's shortest bond. That holds only a third to three quarters of a 4d or 5d ion's spin.", "A label such as F1 counts that element's sites, in the structure's order.", "The values with spin–orbit coupling rest on a further run, with no atom moved and the spins started along c. All the others leave it out.", "The gap in r²SCAN+U may be too narrow, but a U on Mo or W can also open a gap in a crystal that is really a metal.", "The magnetic orders were compared without spin–orbit coupling, which is strong on W, and can change which is lowest."], "caution": "Some of these results are doubtful; see the notes after them.", "values": {"magnetic_order": "antiferromagnetic", "kind_of_order_is_decided_in_this_method": true, "net_moment_μB_per_formula_unit": 0.0, "site_moments_μB": {"W": [0.91, -0.91], "F1": [0.03, -0.03]}, "with_spin_orbit": {"sizes_of_spin_moments_μB": {"W": 0.89}}, "without_it_on_the_same_k_points": {"sizes_of_spin_moments_μB": {"W": 0.91}}, "list_of_orders": [{"order": "the ground state's order (spins opposed in all of the W–W pairs at 4.45 Å, all at 6.42 Å and all at 7.98 Å)", "energy_meV_per_magnetic_atom": -2.8}, {"order": "spins opposed in all of the W–W pairs at 4.45 Å, all at 6.42 Å and none at 7.98 Å", "energy_meV_per_magnetic_atom": -2.7}, {"order": "spins opposed in all of the W–W pairs at 4.45 Å, none at 6.42 Å and all at 7.98 Å", "energy_meV_per_magnetic_atom": -2.6}, {"order": "spins opposed in all of the W–W pairs at 4.45 Å, none at 6.42 Å and none at 7.98 Å", "energy_meV_per_magnetic_atom": -2.6}, {"order": "parallel spins", "energy_meV_per_magnetic_atom": 0}]}, "structure": {"cell": {"a": 4.452, "b": 6.416, "c": 7.983, "alpha": 90.32, "beta": 91.21, "gamma": 95.29}, "sites": [["Tl", "2i", 0.4905, 0.5133, 0.256], ["Ba", "1a", 0, 0, 0], ["W", "1b", 0, 0, 0.5], ["F", "2i", 0.0729, 0.8068, 0.302], ["F", "2i", 0.1059, 0.8239, 0.6904], ["F", "2i", 0.379, 0.1761, 0.5066], ["F", "2i", 0.5129, 0.237, 0.9953]], "relaxed_in": "r²SCAN+U (U = 3 eV on W)", "starting_structure": "a calculated one from the Alexandria database"}, "ground_state": {"method": "r²SCAN+U", "program": "dft", "energy_above_hull_meV_per_atom": 50}, "notes_on_the_results": {"notes": ["By their coarse meshes of k-points, the list's energies can be several meV off.", "Spins are opposed in all of the W–W pairs at 4.45 Å and in all at 6.42 Å. The spins form alternating (−1 1 1) layers, 3.5 Å apart.", "This is the lowest state found from nine collinear starts. The list's distances and energies, per W, are from rougher runs with fewer k-points, on the structure relaxed from parallel spins. With the full k-points, and relaxed only where that promised a gain, this state lies 2.8 meV per W below parallel spins. Relaxing this order promised next to no gain, so its structure is the one to which the parallel start relaxed. The list leaves out further states, from −0.1 up.", "The electrons with a U may settle in several states, and this is the lowest that a search found in this cell."]}}